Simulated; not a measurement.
{"formula": "Y2Pd2Cu15", "space_group": "R-3m", "property": "optical response and colour of a metal", "method": {"name": "r²SCAN", "program": "dft", "known_error": "In our tests on 21 metals, its reflectance near 633 nm missed the measured one by 4 percentage points in the median, but by 19 to 28 in copper, TiN and AuAl₂, and in an earlier test by 38 in VN."}, "notes": ["The spectrum is that of independent particles, without local fields or spin–orbit coupling. The free electrons' damping isn't calculated, but taken as 0.1 eV. The transitions between bands are smeared by 0.1 eV, and their lifetimes, which would smooth peaks and dips, are left out.", "A reflectance is a flat surface's at normal incidence, and the colour is that of its mirror reflection in daylight. They and ε are means over polarisations. The film is free-standing and has that mean ε, and the sunlight is AM1.5G. The sphere is far smaller than the wavelength, and a value for a range is a mean over photon energy.", "r²SCAN puts the filled d bands of Cu too high, so any transitions from them begin too low, in a true metal by some tenths of an eV.", "The lowest plasmon is taken as the first energy at which ε₁ rises through zero with an ε₂ under 2, or under 5 if that zero is sharp. The strongest peak of energy loss can lie far higher."], "values": {"unscreened_plasma_energy_of_free_electrons_eV": 4.44, "least_unscreened_plasma_energy_over_polarisations_eV": 4.23, "polarisation_of_plasmon_and_onset": "along c", "lowest_plasmon_eV": 7.74, "interband_onset_eV": null, "reflectance_percent": {"450 nm": 61, "550 nm": 59, "633 nm": 59, "650 nm": 60}, "permittivity_at_633_nm": {"ε1": -6.2, "ε2": 15}, "interband_ε2": {"0.5 eV": 140, "0.75 eV": 59, "1 eV": 39, "1.25 eV": 24, "1.5 eV": 15, "2 eV": 15, "3 eV": 11, "5 eV": 4.6}, "plasmonic_quality_−ε1/ε2_at_633_nm": 0.41, "colour_CIELAB": {"L*": 81, "a*": 1, "b*": -1, "C*": 2}, "sunlight_absorbed_by_an_opaque_piece_percent": 29, "daylight_through_a_10_nm_film_percent": 26, "width_of_hyperbolic_range_eV": 0.0, "absorption_of_a_small_sphere_in_water_um2_per_um3": {"400 to 700 nm": 18, "700 to 1350 nm": 4.1}, "mean_interband_ε2_from_800_to_2500_nm": 46}, "structure": {"cell": {"a": 8.567, "c": 12.295}, "sites": [["Y", "6c", 0, 0, 0.3388], ["Pd", "6c", 0, 0, 0.1065], ["Cu", "9d", 0.5, 0, 0.5], ["Cu", "18f", 0.2959, 0, 0], ["Cu", "18h", 0.1647, 0.8353, 0.4863]], "relaxed_in": "r²SCAN", "starting_structure": "a calculated one from the Alexandria database"}, "ground_state": {"method": "r²SCAN", "program": "dft", "energy_above_hull_meV_per_atom": 31, "magnetic_order": "none"}, "notes_on_the_results": {"notes": ["The free electrons' plasma energy is 4.44 eV (4.2 across c and 4.8 along c). The plasmon is given for light polarised along c, where the crystal conducts best. With the transitions between bands, the lowest plasmon lies at 7.74 eV, where that polarisation's ε₁ rises through zero and ε₂, with the free electrons' part, is 1.9. By axis, the lowest plasmons are: 7.87 eV across c and 7.74 eV along c.", "For light polarised along c, the ε₂ of the transitions between bands is already over 1 at 0.3 eV, the lowest energy that is looked at, so no onset is given. A clear window, in which it stays under 1 just above the plasmon, is looked for only where the plasmon lies under 5 eV.", "At 633 nm, depending on the polarisation, it reflects 60% across c and 58% along c, a contrast of 2 points.", "The absorption of a small sphere of it in water has no strong, clear peak between 0.5 and 5 eV, but rises to 105 μm² per μm³ by 5 eV. The sphere's plasmon needs ε₁ near −3.5 and a small ε₂.", "From 7.74 eV to 7.87 eV, ε₁ is negative for one polarisation and positive for another. But to count as hyperbolic it has to be larger in size than ε₂ in both, and no such range is 0.05 eV wide. Within that stretch it comes nearest at 7.79 eV, where ε is −0.08 + 2.0i across c and 0.08 + 1.9i along c."]}, "run_times": {"this_property": ["r²SCAN single point with independent-particle optics (19 atoms, 256 k-points, 274 bands, k·p interpolation between the k-points): 5.5 min on 4 vCPUs (Intel Xeon)."]}}